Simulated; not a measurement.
{"formula": "C14H26Cu2N4O10", "space_group": "P-1", "property": "surface energy and band edges", "of": {"face": "(1 0 -1)", "terminations": ["H, with H (out of H2NO) at 0.15 Å, 2 H (out of CH3) at 0.36 Å, half a plane of H at 0.70 Å, CuC2H2N2 at 1.07 Å, half a plane of H at 1.40 Å and CH3 at 1.76 Å beneath it as cut", "half a plane of H, with half a plane of H at 0.70 Å, CH (out of CH3) at 1.03 Å, HNO (out of H2NO) at 1.25 Å and H at 1.72 Å beneath it as cut"]}, "method": {"name": "r²SCAN+rVV10 on a slab", "program": "dft"}, "notes": ["The cut isn't flat, but goes round some atoms.", "The cut breaks 2.3 Cu–O (1.99 to 2.40 Å) bonds per nm², besides 4.6 H···O (1.89 to 2.07 Å) hydrogen bonds, for the two new faces together.", "The slab's two sides differ, so its energy and stress are their means, and any pair of numbers is in the order of the terminations.", "The slab is bare and stoichiometric. A learned potential (PET-OMat) chose its cut.", "The remaining notes are on the crystal's structure and ground state.", "r²SCAN binds monovalent Cu in oxides too weakly against divalent Cu and the metal, by about 0.1 eV for each Cu atom in our test against measurement. So it makes Cu₂O unstable against CuO and Cu, though the real one is stable.", "Without a U, the gap in r²SCAN+rVV10 of a compound with moments on an open d shell can be several times too narrow.", "r²SCAN+rVV10 can choose the wrong magnetic order, or give one to a crystal that really has none."], "caution": "Some of these results are doubtful; see the notes after them.", "structure": {"cell": {"a": 7.357, "b": 8.605, "c": 8.788, "alpha": 100.45, "beta": 93.25, "gamma": 114.87}, "sites": [["N", "2i", 0.1063, 0.8751, 0.1259], ["N", "2i", 0.3428, 0.5329, 0.1707], ["H", "2i", 0.0169, 0.2286, 0.8539], ["H", "2i", 0.104, 0.2881, 0.5859], ["H", "2i", 0.1744, 0.8242, 0.0464], ["H", "2i", 0.1706, 0.0173, 0.3598], ["H", "2i", 0.2249, 0.4121, 0.166], ["H", "2i", 0.282, 0.6093, 0.1353], ["H", "2i", 0.3099, 0.8941, 0.32], ["H", "2i", 0.3004, 0.1202, 0.853], ["H", "2i", 0.3452, 0.6354, 0.4108], ["H", "2i", 0.3743, 0.0883, 0.25], ["H", "2i", 0.4581, 0.1877, 0.0091], ["H", "2i", 0.4216, 0.2652, 0.661], ["H", "2i", 0.4956, 0.5206, 0.373], ["Cu", "1a", 0, 0, 0], ["Cu", "1e", 0.5, 0.5, 0], ["C", "2i", 0.0464, 0.6614, 0.6021], ["C", "2i", 0.056, 0.3799, 0.5482], ["C", "2i", 0.0787, 0.8311, 0.7091], ["C", "2i", 0.1043, 0.5403, 0.6509], ["C", "2i", 0.2321, 0.586, 0.8064], ["C", "2i", 0.2484, 0.974, 0.2723], ["C", "2i", 0.4461, 0.6112, 0.3333], ["O", "2i", 0.0346, 0.1885, 0.1842], ["O", "2i", 0.1981, 0.9727, 0.6819], ["O", "2i", 0.26, 0.4617, 0.8461], ["O", "2i", 0.3072, 0.7419, 0.884], ["O", "2i", 0.3351, 0.1897, 0.9622]], "relaxed_in": "r²SCAN+rVV10", "starting_structure": "a measured one from the Crystallography Open Database", "slab": {"atoms": 168, "thickness_A": 16.9, "surface_cell": {"a": 8.61, "b": 10.83, "gamma": 68.8}}}, "values": {"mean_surface_energy_J_per_m2": null, "ionisation_energy_eV": null, "electron_affinity_eV": null}, "ground_state": {"method": "r²SCAN+rVV10", "program": "dft", "energy_above_hull_meV_per_atom": 142, "magnetic_order": "ferromagnetic", "kind_of_order_is_decided_in_this_method": false}, "notes_on_the_results": {"notes": ["As cut, the slab has an electric field inside, from a polar cut or from charge that passes between its sides, and it wasn't relaxed. Another termination of this face needn't have one. Such a field tilts a slab's levels, and makes its energy depend on its thickness. So its figures are unreliable, and none is given as a value.", "The remaining notes are on the crystal's structure and ground state.", "The magnetic order is undecided, since the lowest states are too close to rank with confidence."], "on_the_method": {"known_error": "None applies, since it gives no value."}}, "run_times": {"this_property": ["The learned potential PET-OMat, first guess at the structure, which DFT may not use (56 atoms): 22 s on 4 vCPUs (Intel Xeon).", "The learned potential PET-OMat, screening and relaxations of candidate slabs, 10 runs: from 9 s (at most 96 atoms) to 22 min (at most 200 atoms, 13 faces) on 16 vCPUs, summing to 47 min.", "r²SCAN+rVV10 relaxation in a fixed cell, 2 runs (4 k-points, spin-polarised, cell with vacuum): 3.0 min (168 atoms, 14 steps) and 10 min (280 atoms, 23 steps) on 16 vCPUs.", "r²SCAN+rVV10 single point, 24 runs (spin-polarised): from 14 s (56 atoms, 24 k-points) to 16 min (168 atoms, 56 k-points, cell with vacuum) on 16 vCPUs, summing to 1.7 h.", "r²SCAN+rVV10 single point with band energies, 2 runs (spin-polarised): 14 s (56 atoms, 18 k-points, bands at 1 k-point) and 5.2 min (280 atoms, 4 k-points, bands at 14 k-points, cell with vacuum) on 16 vCPUs.", "HSE06 single point with band energies (56 atoms, 18 k-points, bands at 4 k-points, spin-polarised): 77 s on 16 vCPUs (Intel Xeon).", "HSE06 single point (168 atoms, 4 k-points, spin-polarised, cell with vacuum): 10 min on 16 vCPUs (AMD EPYC).", "Together these used 47 vCPU-hours.", "These runs were for 7 cuts of its faces together."]}}